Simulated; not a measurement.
{"formula": "ScTiIrCu", "space_group": "F-43m", "property": "orbital make-up of the electronic states", "method": {"name": "r²SCAN, with Löwdin's projections of the states", "program": "our DFT code", "known_error": "In our tests on 61 crystals, our DFT code and VASP agreed within 0.05 eV on a centre and 1 point on a share nine times in ten, but another choice of orbitals often changes a share by 10 to 60% of itself, and typically moves a centre by 0.1 eV, or by 0.3 for an early metal's d and 0.7 for a metal's p."}, "notes": ["Our DFT code projects the states on free atoms' orbitals, made orthogonal by Löwdin's method, and our own script averages over energy, so counts and shares are approximate.", "A shell's centre is the mean energy of the middle 80% of its filled states, over all its element's atoms, and its marks are the means around their 10% and 90% points. Its count includes its share of the bonds, so a formally empty shell has one too.", "Energies are from the Fermi level, and states are counted down to −12 eV, or −17 for Sc 3d and Ti 3d. A shell may have gaps between its marks, so its centre is a mean and needn't be a level. Weight in a distant band can pull a mark far out, and the centre too.", "Densities of states are of both spins, and are converged to about 5%, except beside narrow peaks and in dips. Those at the Fermi level are averaged over about 0.1 eV, so beside a steep edge they take in its tail.", "The rest of the states lies in shells that aren't named, such as most elements' outer s, or in no orbital, as between the atoms. Most metals' empty p shells aren't projected on, so their neighbours' counts and shares take in part of that weight.", "The d shell of Sc is wide enough to take in part of the neighbours' states, so its weight in the filled states and at the Fermi level can be too high.", "These states are calculated without spin–orbit coupling, which would split Ir 5d."], "values": {"filled_shells": {"Sc 3d": {"electrons_per_atom": 2.0, "centre_eV": -2.81, "lower_mark_eV": -4.9, "upper_mark_eV": -0.4}, "Ti 3d": {"electrons_per_atom": 2.9, "centre_eV": -2.26, "lower_mark_eV": -4.6, "upper_mark_eV": -0.2}, "Ir 5d": {"electrons_per_atom": 8.0, "centre_eV": -3.45, "lower_mark_eV": -4.6, "upper_mark_eV": -2.2}, "Cu 3d": {"electrons_per_atom": 9.7, "centre_eV": -3.44, "lower_mark_eV": -4.3, "upper_mark_eV": -2.5}}, "states_at_the_fermi_level_per_eV_per_atom": 0.89, "mean_states_per_eV_per_atom_in_ranges_from_the_fermi_level": {"−1.5 to 0 eV": 0.5, "−0.3 to 0 eV": 0.7, "0 to 0.3 eV": 0.98, "0 to 1.5 eV": 1.25}, "shares_at_the_fermi_level_percent": {"Ti 3d": 47, "Sc 3d": 14, "Ir 5d": 13, "Cu 3d": 5, "the rest": 21}, "states_at_the_fermi_level_per_eV_per_atom_of_its_element": {"Sc 3d": 0.51, "Ti 3d": 1.67, "Ir 5d": 0.46, "Cu 3d": 0.19}}, "structure": {"cell": {"a": 6.3}, "sites": [["Sc", "4a", 0, 0, 0], ["Ti", "4b", 0.5, 0.5, 0.5], ["Ir", "4c", 0.25, 0.25, 0.25], ["Cu", "4d", 0.75, 0.75, 0.75]], "relaxed_in": "r²SCAN", "starting_structure": "a calculated one from the Alexandria database"}, "ground_state": {"method": "r²SCAN", "program": "our DFT code", "energy_above_hull_meV_per_atom": 67, "magnetic_order": "none"}, "notes_on_the_results": {"notes": ["Within 1.5 eV of the Fermi level the density of states, per eV and atom and averaged over about 0.1 eV, is highest (2.00) at +1.10 eV. It stays above half of that from +0.68 to +1.48 eV. Within 1.5 eV of the Fermi level it is lowest (0.17) at −1.40 eV."]}, "run_times": {"this_property": ["Our DFT code, r²SCAN single point with density of states (4 atoms, 10×10×10 k-mesh, 18×18×18 k-mesh for the density of states): 18 s on 4 vCPUs (AMD EPYC)."]}}